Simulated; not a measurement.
{"formula": "AgGaTeSe", "space_group": "Cc", "property": "surface energy and band edges", "of": {"face": "(0 1 0)", "termination": "AgTe, with GaSe at 0.20 Å beneath it as cut"}, "method": {"name": "r²SCAN+rVV10 on a slab, with HSE06 for the band edges that are marked so", "program": "dft", "known_error": "In our tests on ten faces, ionisation energies were on average 0.4 eV off in HSE06 and 0.8 in r²SCAN, and up to 1.1 and 1.7 too low (MgO), and seven faces' affinities 0.3 and 0.4 eV off on average, and up to 0.9 and 1.2; the surface energy is untested."}, "notes": ["The cut breaks 4.0 Ag–Se (2.64 Å) and 4.0 Ga–Te (2.61 Å) bonds per nm², for the two new faces together.", "The slab is bare and stoichiometric. A learned potential (PET-OMat) chose its cut and starting positions, from which r²SCAN+rVV10 relaxed it, with its middle held. A reconstruction may have been missed.", "The values leave out spin–orbit coupling.", "The remaining notes are on the crystal's structure and ground state.", "r²SCAN+rVV10 puts Cu's and Ag's filled d levels too high, so such a compound's gap is typically 0.6 to 1.1 eV too narrow, and can close."], "structure": {"cell": {"a": 8.706, "b": 8.704, "c": 7.113, "beta": 126.12}, "sites": [["Ag", "4a", 0, 0.135, 0], ["Ga", "4a", 0.0229, 0.3848, 0.4991], ["Te", "4a", 0.152, 0.1351, 0.7505], ["Se", "4a", 0.1268, 0.3899, 0.2485]], "relaxed_in": "r²SCAN+rVV10", "starting_structure": "a calculated one from the Open Quantum Materials Database", "slab": {"atoms": 40, "thickness_A": 21.8, "surface_cell": {"a": 7.11, "b": 7.31, "gamma": 105.7}}}, "values": {"surface_energy_J_per_m2": 0.42, "ionisation_energy_eV": 5.32, "electron_affinity_eV": 4.54, "ionisation_energy_hse06_eV": 5.62, "electron_affinity_hse06_eV": 4.33, "gap_at_face_eV": 0.78, "tensile_surface_stress_averaged_over_directions_N_per_m": 0.8, "outer_atoms_move_out_from_slab_middle_A": {"Te": 0.52, "Ag": -0.68}}, "ground_state": {"method": "r²SCAN+rVV10", "program": "dft", "energy_above_hull_meV_per_atom": 12, "magnetic_order": "none"}, "notes_on_the_results": {"notes": ["Another cut of this face gives 0.43 J/m²."]}, "run_times": {"this_property": ["The learned potential PET-OMat, first guess at the structure, which DFT may not use (8 atoms): 9 s on 4 vCPUs (AMD EPYC).", "The learned potential PET-OMat, screening and relaxations of candidate slabs, 3 runs (at most 128 atoms): from 56 s (1 face) to 3.8 min (14 faces) on 16 vCPUs (Intel Xeon), summing to 5.8 min.", "r²SCAN+rVV10 relaxation in a fixed cell, 12 runs (16 k-points, cell with vacuum): from 68 s to 2.1 min (both of those: 24 atoms, 6 steps) on 16 vCPUs (Intel Xeon), summing to 19 min.", "r²SCAN+rVV10 single point, 20 runs (cell with vacuum): from 19 s (24 atoms, 9 k-points) to 2.0 min (40 atoms, 16 k-points) on 16 vCPUs (Intel Xeon), summing to 16 min.", "r²SCAN+rVV10 single point, 5 runs: from 30 s (8 atoms, 128 k-points) to 67 s (24 atoms, 9 k-points, cell with vacuum) on 4 vCPUs (Intel Xeon), summing to 4.3 min.", "r²SCAN+rVV10 single point with band energies, 6 runs (bands at 20 k-points, cell with vacuum): from 70 s (32 atoms, 20 k-points) to 3.4 min (40 atoms, 16 k-points) on 16 vCPUs (Intel Xeon), summing to 13 min.", "r²SCAN+rVV10 single point with band energies, 2 runs (8 atoms, bands at 1 k-point): 16 s (80 k-points) and 24 s (75 k-points) on 4 vCPUs (Intel Xeon).", "HSE06 single point with band energies (8 atoms, 75 k-points, bands at 2 k-points): 35 s on 16 vCPUs (Intel Xeon).", "HSE06 single point, 6 runs (24 atoms, 9 k-points, cell with vacuum): 2.0 to 3.0 min each on 16 vCPUs (Intel Xeon), summing to 14 min.", "Together these used 18 vCPU-hours.", "These runs were for 6 cuts of its faces together."]}}